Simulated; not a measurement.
{"formula": "GdAgSi", "space_group": "P-62m", "property": "Mössbauer parameters", "of": {"nucleus": "155Gd"}, "method": {"name": "r²SCAN", "program": "dft", "known_error": "In our tests its isomer shifts missed 17 measured ones by 0.02 mm/s on average, of a range of 0.7."}, "notes": ["The parameters are for atoms at rest. Velocities are for the γ ray of 86.5 keV. The coupling is eQVzz, for the ground level's tabulated quadrupole moment Q of +1270 mb (Stone, IAEA, INDC(NDS)-0833, 2021).", "The isomer shift is against a source in SmPd₃, from the density at the nucleus by a straight line that is fitted to the measured shifts of 17 sites. Thirteen of those sites are in closely related silicides, and none is in an oxide. In our tests on three metals, Vzz was 0.4 to 1.6 times the measured one.", "Spin–orbit coupling is left out, which can move the gradients at and beside Gd. In our tests it moved some heavy elements' by next to nothing, and Bi's in Bi₂Se₃ by over half.", "The gradients are those of the magnetic state, whose order, uneven filling of the orbitals or slight distortion can give a site a gradient or an asymmetry that the structure's symmetry forbids.", "A range runs over a site's atoms, which the magnetic state makes differ.", "The remaining notes are on the crystal's structure and ground state.", "r²SCAN can choose the wrong magnetic order in a metal."], "caution": "The crystal's structure or ground state is in some doubt; see the notes after the results.", "structure": {"cell": {"a": 7.087, "c": 4.226}, "sites": [["Gd", "3f", 0.4173, 0, 0], ["Ag", "3g", 0.7512, 0, 0.5], ["Si", "1a", 0, 0, 0], ["Si", "2d", "1/3", "2/3", 0.5]], "relaxed_in": "r²SCAN", "starting_structure": "a calculated one from the Materials Project"}, "values": {"sites": {"Gd": {"isomer_shift_mm_per_s": 0.45, "quadrupole_coupling_mm_per_s": {"from": 3.33, "to": 3.45}, "Vzz_1e21_V_per_m2": {"from": 7.56, "to": 7.83}, "asymmetry": 0.43, "Vzz_axis": "at right angles to c (towards a neighbouring Si)"}}}, "ground_state": {"method": "r²SCAN", "program": "dft", "energy_above_hull_meV_per_atom": 0, "magnetic_order": "antiferromagnetic", "kind_of_order_is_decided_in_this_method": false}, "notes_on_the_results": {"notes": ["No hyperfine field is given, since in our tests at Eu and Gd its contact part was 3 to 8 times the whole measured field.", "The remaining notes are on the crystal's structure and ground state.", "Learned potentials relaxed some other structures of this formula and put them higher, and DFT didn't calculate them, so one may still be lower.", "The magnetic order is undecided, since the lowest states are too close to rank with confidence."]}, "run_times": {"this_property": ["r²SCAN single point with electric field gradients, 2 runs (18 atoms, spin-polarised): 72 s (240 k-points) and 2.2 min (504 k-points) on 16 vCPUs (AMD EPYC)."]}}